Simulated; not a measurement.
{"formula": "Cr4InGeC2", "space_group": "P-6m2", "property": "Bader charges", "method": {"name": "r²SCAN, with Bader's analysis of the density", "program": "our DFT code", "known_error": "In our tests on over 100 crystals, our DFT code's and VASP's mean charges of an element differed by 0.01 e in the median, and by about 0.3 e at most, in perchlorates, where our DFT code's match a calculation with all the electrons."}, "notes": ["Sites are numbered by element in the order of the structure's list, and are given only where an element's atoms differ by 0.05 e or more.", "A Bader charge is not an oxidation state: in a salt it's usually smaller, and in an alloy it also counts how the atoms share the space.", "Our own script averages the atoms' charges, and gives any maximum of the density on a bond between two like atoms of a non-metal or metalloid to those atoms.", "Electrons between the atoms, as in an electride, count as an atom's unless the density has a maximum there.", "The remaining notes are on the crystal's structure and ground state.", "r²SCAN puts the magnetic metals Cr, Fe and Co too low in energy beside many of their compounds, so one that has been made can seem unstable, most of all where that element is among its competing phases.", "r²SCAN can give a metal moments that are too large, or that the real one lacks, and can choose the wrong order."], "values": {"mean_charges_e": {"Cr": 1.07, "In": -0.41, "Ge": -0.65, "C": -1.61}, "charges_of_unlike_sites_e": {"Cr1": 1.12, "Cr2": 1.02}, "mean_basin_volumes_Å3": {"Cr": 9.9, "In": 22.0, "Ge": 19.2, "C": 10.7}}, "structure": {"cell": {"a": 3.053, "c": 12.648}, "sites": [["Cr", "2g", 0, 0, 0.3422], ["Cr", "2h", "1/3", "2/3", 0.1834], ["In", "1a", 0, 0, 0], ["Ge", "1d", "1/3", "2/3", 0.5], ["C", "2i", "2/3", "1/3", 0.2618]], "relaxed_in": "r²SCAN", "starting_structure": "a calculated one from the Open Quantum Materials Database"}, "ground_state": {"method": "r²SCAN", "program": "our DFT code", "energy_above_hull_meV_per_atom": 2, "magnetic_order": "ferrimagnetic"}, "run_times": {"this_property": ["Our DFT code, r²SCAN single point with Bader charges (8 atoms, 1,024 k-points, spin-polarised): 70 s on 4 vCPUs (AMD EPYC)."]}}